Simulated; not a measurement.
{"formula": "Ba2FeIr3O12", "space_group": "R-3m", "property": "magnetic moments under pressure", "method": {"name": "r²SCAN, from cells of slightly less and more volume with the shape and atoms relaxed, at 0 K", "program": "dft", "known_error": "In our tests of r²SCAN on three strongly magnetic metals, the net moment's fall with pressure was within 12% of the measured one in two of them, but three times too small in YFe₂, and in 29 crystals whose d ln m/d ln V was 1 or more, another meta-GGA found no magnetic order in half, and typically differed by a factor of two in the rest."}, "notes": ["The values leave out spin–orbit coupling.", "The remaining notes are on the crystal's structure and ground state.", "Without a U, r²SCAN can turn an insulating oxide or halide with moments into a metal.", "The magnetic orders were compared without spin–orbit coupling, which is strong on Ir, and can change which is lowest.", "r²SCAN can give a metal moments that are too large, or that the real one lacks, and can choose the wrong order."], "caution": "The crystal's structure or ground state is in some doubt; see the notes after the results.", "structure": {"cell": {"a": 7.031, "c": 16.877}, "sites": [["Ba", "6c", 0, 0, 0.3556], ["Fe", "3a", 0, 0, 0], ["Ir", "9d", 0.5, 0, 0.5], ["O", "18h", 0.1271, 0.8729, 0.9418], ["O", "18h", 0.1343, 0.8657, 0.2022]], "relaxed_in": "r²SCAN", "starting_structure": "a calculated one from the Alexandria database"}, "values": {"log_moment_slope_with_log_volume": 0.93, "hydrostatic_bulk_modulus_GPa": 123}, "ground_state": {"method": "r²SCAN", "program": "dft", "energy_above_hull_meV_per_atom": 37, "magnetic_order": "ferrimagnetic", "kind_of_order_is_decided_in_this_method": false}, "notes_on_the_results": {"notes": ["With 2% less and more volume (steps of 0.02 in ln V), and the shape and atoms relaxed, in the same magnetic order, the pressure changes by +2.66 and −2.26 GPa, which is a bulk modulus of 123 GPa. Each 1% of volume changes a by 0.39% and c by 0.22%.", "The integral of the spin density's size, which is 0.37 μB per atom, changes by −1.73% when squeezed and by +2.01% when stretched, so d ln m/d ln V is 0.93. The net moment doesn't change.", "The remaining notes are on the crystal's structure and ground state.", "The crystal's relaxation moved far from the starting structure.", "The magnetic order is undecided, since the lowest states are too close to rank with confidence.", "Spin–orbit coupling takes the ground state's density of states at the Fermi level from 0.23 to 0.29 per eV per atom."]}, "run_times": {"this_property": ["r²SCAN relaxation in a fixed cell, 5 runs (18 atoms, 7×7×7 k-mesh, spin-polarised): from 13 s (3 steps) to 45 s (5 steps) on 16 vCPUs, summing to 2.0 min."]}}